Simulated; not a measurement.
{"step": "CH2CHCHC* → CHCHCHC* + H*", "face": "Mo(110)", "about": "Part of a network of reactions for the thermal atomic layer deposition of Mo on itself. The slab was cut from the crystal at rev-vdW-DF2's lattice (a = 3.149 Å), and is 6.7 Å thick, with its lowest 50% of atoms held. In rev-vdW-DF2's tests of this slab with Cl, CO and an adatom, a finer k-mesh than the energies' moved an energy of adsorption by up to 0.03 eV (1.5%), a wider cell (where the site was the same) by 0.02 eV (0.8%), and more held layers by 0.02 eV (0.9%), where the percentages are of those energies' mean size. ", "method": "Plane-wave PAW DFT in our DFT code. rev-vdW-DF2 made the structures and vibrations, from starts that learned potentials proposed, and r²SCAN+rVV10, optB88-vdW and RPBE are single points on those structures. optB88-vdW is close kin to rev-vdW-DF2, so their agreement shows little, and RPBE has no dispersion, so it binds large fragments too weakly. A star marks what is adsorbed. Each fragment is alone in its cell on a clean face, where a film that grows is crowded and rough. Energies are electronic, with no zero-point energy unless they say so. The slab is Mo64, with its lowest 32 atoms held, in a cell of 1.12 nm² by 22.5 Å, with a dipole correction. Its k-mesh is 2×2 shifted for structures and 3×3 for energies, which are extrapolated from a Gaussian smearing of 0.2 eV. Each energy had a search for lower electronic states. rev-vdW-DF2's also tested for a magnet, and the other methods have spin only where it found one. Wavenumbers are with the slab held still, so by the reduced mass the stretch of a bond to one of its atoms is too low, by up to about half where that atom is much the lighter. Reactants and products are each at their lowest found, and apart, from runs that aren't among those timed here. Atoms count as bonded within 1.22 times the sum of their covalent radii plus 0.1 Å, and hollows of different stacking aren't told apart.", "search": "The learned potential PET-MAD began 18 scans and 40 guesses with the bonds half made, and refined the lowest, which it also tried at 24 other places. Another learned potential climbed from 32 copies of the lowest tops. DFT tried 2 of the lowest paths, and a lower one may exist. Moves between sites and conformers are taken to be faster than the step. One calculator jumped between all these structures, which is the likely cause of any warning on its trajectory's energy.", "known_errors": ["Against 15 barriers of small molecules on Ru, Rh, Ir and NiAl, derived from measurements (three are those of functionals that match molecular beams, one of them RPBE), the mean absolute error was 0.41 eV (46% of the mean size) in rev-vdW-DF2, 0.50 (55%) in r²SCAN+rVV10, 0.35 (39%) in optB88-vdW and 0.16 (18%) in RPBE. On average rev-vdW-DF2 put the 7 from the gas 0.56 eV (77%) too low, the 5 splittings on the surface 0.29 eV (31%) too low and the 3 recombinations 0.28 eV (22%) too high. In rev-vdW-DF2, 29 differences between them of over 0.2 eV (0.87 on average) were 58% off, and 86% had the right sign. So rev-vdW-DF2 missed our pass mark (0.2 eV and 25%, with differences under 50% off and 85% right in sign). RPBE met it. Trends between faces are barely tested. No measured case had a halogen, a precursor or a large ligand, or was on Mo or a silicide.", "A random 162 steps were searched again on PET-MAD alone, about three times as hard and from another seed. In rev-vdW-DF2 its top was over 0.1 eV lower (about 14% of a typical barrier) in 24, and that much higher in 11. Only 10 of the lower ones were converged saddles that lead to the products, and those were at most 0.5 eV lower.", "As a test of the program alone, VASP made r²SCAN+rVV10 single points on the same structures for 1099 steps of smaller fragments without spin. Its barriers differed from our DFT code's by a mean 0.004 eV (0.6% of their mean size), and by at most 0.03."], "outcome": "The top is a saddle that was converged on DFT's forces, with a negative curvature along its mode. DFT relaxations from its two sides gave the structures before and after it. Those could stop at 0.05 eV/Å, so either may be a shelf and no true minimum.", "top_above_the_reactants_eV": {"rev-vdW-DF2": 0.32, "r²SCAN+rVV10": 0.35, "optB88-vdW": 0.35, "RPBE": 0.35, "range": "0.03 eV, 9% of their mean size (0.03 eV without RPBE)"}, "reaction_energy_eV": {"rev-vdW-DF2": -0.64, "r²SCAN+rVV10": -0.69, "optB88-vdW": -0.64, "RPBE": -0.6, "range": "0.09 eV, 14% of their mean size (0.05 eV without RPBE)", "signs": "agree"}, "rates": {"about": "By transition-state theory, at kT/h over the highest in free energy of the top and the two sides, with no tunnelling, diffusion or count of equivalent paths. Where two fragments meet, a constant is per site, and is to be multiplied by both coverages. The adsorbate's atoms vibrate harmonically on a rigid slab, with imaginary modes and those under 50 cm⁻¹ raised to that, which understates the entropy of what is loosely bound.", "°C": [200, 300, 400], "forward": {"rev-vdW-DF2_zero_point_change_to_the_top_eV": -0.13, "rev-vdW-DF2_prefactor_over_the_top_at_300_°C_per_s": "1.1e+13", "log10_rate_constant_per_s": {"rev-vdW-DF2": [10.9, 11.4, 11.7], "r²SCAN+rVV10": [10.7, 11.1, 11.5], "optB88-vdW": [10.6, 11.1, 11.4], "RPBE": [10.6, 11.1, 11.5], "range": [0.3, 0.3, 0.3], "range_without_RPBE": [0.3, 0.3, 0.3]}}, "backward": {"rev-vdW-DF2_zero_point_change_to_the_top_eV": -0.02, "rev-vdW-DF2_prefactor_over_the_top_at_300_°C_per_s": "1.5e+13", "log10_rate_constant_per_s": {"rev-vdW-DF2": [3.1, 4.9, 6.2], "r²SCAN+rVV10": [2.3, 4.3, 5.6], "optB88-vdW": [2.8, 4.6, 5.9], "RPBE": [3.3, 5.0, 6.3], "range": [1.0, 0.7, 0.7], "range_without_RPBE": [0.8, 0.6, 0.6]}}}, "in_rev-vdW-DF2": {"apart": {"CH2CHCHC*": "C to 3 Mo (×2); C to 1 Mo; C to 2 Mo; H to 1 Mo", "CHCHCHC*": "C to 3 Mo (×2); C to 1 Mo (×2); H to 1 Mo", "H*": "H to 3 Mo"}, "along_the_path": {"before": {"eV_against_the_top_on_the_structures_mesh": -0.32, "parting_C6–H7_Å": 1.15, "bonded": "C to 3 Mo (×2); C to 1 Mo; C to 2 Mo; H to 1 Mo"}, "top": {"eV_against_the_top_on_the_structures_mesh": 0.0, "parting_C6–H7_Å": 1.55, "bonded": "C to 3 Mo (×2); C to 1 Mo; C to 2 Mo; H to 1 Mo"}, "after": {"eV_against_the_top_on_the_structures_mesh": -0.92, "parting_C6–H7_Å": 3.17, "bonded": "C to 3 Mo (×2); C to 1 Mo; C to 2 Mo; H to 3 Mo"}}, "at_the_top": {"bonds_to_the_slab_Å": {"C1–Mo(s)": [2.02, 2.19, 2.31], "C2–Mo(s)": [2.27], "C4–Mo(s)": [2.49, 2.62], "C6–Mo(s)": [2.22, 2.32, 2.32], "H7–Mo(s)": [1.8]}, "own_bonds_Å": {"C1–C2": 1.42, "C2–H3": 1.1, "C2–C4": 1.45, "C4–H5": 1.1, "C4–C6": 1.48, "C6–H8": 1.12}, "bader_charge_e": -1.69, "bader_charges_e": {"C1": -0.84, "C2": -0.12, "H3": 0.05, "C4": -0.17, "H5": 0.04, "C6": -0.56, "H7": -0.13, "H8": 0.04}, "work_function_eV": {"clean": 4.84, "with_it": 4.47}, "d_band_centre_of_the_bonded_atoms_when_clean_eV": -0.21, "largest_move_of_a_slab_atom_Å": 0.16, "wavenumbers_cm-1": "1013i 148 201 262 299 365 437 457 477 554 707 754 793 880 907 1061 1102 1182 1299 1334 1652 2802 2995 3026", "structure_Å": "C1 0.00 0.00 1.38; C2 0.60 0.95 2.25; H3 1.35 0.68 3.01; C4 0.17 2.33 2.17; H5 0.62 3.02 2.90; C6 -1.15 2.67 1.61; H7 -2.23 1.56 1.68; H8 -1.76 3.32 2.28; Mo(s) -0.59 -1.42 0.08; Mo(s) -1.55 1.12 0.08; Mo(s) 1.32 1.19 0.11; Mo(s) 0.27 3.65 0.06; Mo(s) -2.43 3.77 0.03"}}, "run_times": ["a search for a fragment's poses with the learned potential PET-MAD (72 atoms): 176 s on 16 vCPUs (AMD EPYC).", "a search for a step's saddles with the learned potential PET-MAD (72 atoms): 306 s on 16 vCPUs (AMD EPYC).", "rev-vdW-DF2 search for a saddle and its ends in our DFT code, with the learned potential PET-MAD choosing the steps (72 atoms): 519 s on 16 vCPUs (AMD EPYC).", "rev-vdW-DF2 relaxation of a slab in our DFT code (64 atoms): 29 s on 16 vCPUs (AMD EPYC).", "rev-vdW-DF2 single point on a slab in our DFT code, with a search for lower electronic states, 3 runs (64 to 72 atoms): 19 to 242 s each on 16 vCPUs (AMD EPYC).", "r²SCAN+rVV10 single point on a slab in our DFT code, with a search for lower electronic states, 2 runs (64 to 72 atoms): 123 to 128 s each on 16 vCPUs (AMD EPYC).", "optB88-vdW single point on a slab in our DFT code, with a search for lower electronic states, 2 runs (64 to 72 atoms): 37 to 42 s each on 16 vCPUs (AMD EPYC).", "RPBE single point on a slab in our DFT code, with a search for lower electronic states, 2 runs (64 to 72 atoms): 32 to 54 s each on 16 vCPUs (AMD EPYC).", "searches for saddles and their ends with a learned potential, and not DFT (72 atoms): 12 s on one shared H100.", "rev-vdW-DF2 force constants of an adsorbate by finite differences in our DFT code, 2 runs (72 atoms): 284 to 308 s each on 16 vCPUs (AMD EPYC)."]}